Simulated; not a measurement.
{"formula": "HfZrTiNi2Pd2As4", "space_group": "Pm", "property": "plasma frequency and Fermi velocity", "method": {"name": "r²SCAN", "program": "The DFT code and BoltzTraP2 26.3.1", "known_error": "In our tests on 28 metals, its plasma frequencies missed the measured ones by 13% in the median and were mostly too high, most of all in the magnets Fe and FeSn, at 1.7 and 2.6 times the measured."}, "notes": ["BoltzTraP2 interpolated the bands from 2275 irreducible k-points. The sums over the Fermi surface are at 300 K, without spin–orbit coupling. The plasma frequency is Drude's, unscreened. All electrons are taken to have one mean free path λ, which isn't calculated. Correlations that make electrons heavier are left out."], "caution": "Some of these results are doubtful; see the notes after them.", "values": {"plasma_frequency_eV": 0.85, "rms_fermi_velocity_1e5_m_per_s": 2.04, "resistivity_times_mean_free_path_1e-16_ohm_m2": 151, "lowest_plasma_frequency_eV": 0.6, "highest_plasma_frequency_eV": 1.04, "resistivity_times_mean_free_path_along_best_axis_1e-16_ohm_m2": 96.5, "resistivity_times_mean_free_path_along_worst_axis_1e-16_ohm_m2": 263}, "structure": {"cell": {"a": 6.441, "b": 3.826, "c": 7.366, "beta": 90.76}, "sites": [["Hf", "1a", 0, 0, 0], ["Zr", "1b", 0.0753, 0.5, 0.6112], ["Ti", "1a", 0.5111, 0, 0.1249], ["Ni", "1a", 0.9139, 0, 0.3582], ["Ni", "1b", 0.1556, 0.5, 0.2477], ["Pd", "1a", 0.3957, 0, 0.7342], ["Pd", "1b", 0.6942, 0.5, 0.871], ["As", "1a", 0.2976, 0, 0.4048], ["As", "1a", 0.7852, 0, 0.6614], ["As", "1b", 0.2932, 0.5, 0.9499], ["As", "1b", 0.7758, 0.5, 0.2144]], "relaxed_in": "r²SCAN", "starting_structure": "a calculated one from the Open Quantum Materials Database"}, "ground_state": {"method": "r²SCAN", "program": "dft", "energy_above_hull_meV_per_atom": 9, "magnetic_order": "none"}, "notes_on_the_results": {"notes": ["The plasma frequency is 1.04 eV along b, 0.84 along [10−1] and 0.60 at 8° from [101], with a root mean square of 0.85. On their own k-mesh, these sums have 0.11 states per eV and atom at the Fermi level.", "The resistivity times λ is 96.5 × 10⁻¹⁶ Ω m² along b, 174 at 7° from [10−1] and 263 at 15° from [101], with a harmonic mean of 151.", "In this method it has few carriers, whose number rests on a slight overlap of the bands, so these figures are only rough."]}, "run_times": {"this_property": ["r²SCAN single point with band energies, 8 runs (11 atoms, 240 k-points): from 21 s (bands at 120 k-points) to 78 s (bands at 1,138 k-points) on 16 vCPUs (AMD EPYC), summing to 5.8 min.", "BoltzTraP2, band interpolation and Boltzmann transport, 4 runs (11 atoms, 4 bands): from 3 s (120 irreducible k-points) to 31 s (2,275 irreducible k-points) on 4 vCPUs (AMD EPYC), summing to 44 s.", "Together these used 96 vCPU-minutes."]}}